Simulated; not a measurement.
{"formula": "InAsS4", "space_group": "I-4", "property": "point defect", "of": {"defect": "As vacancy"}, "method": {"name": "HSE06 supercell at one k-point, with the atoms held where r²SCAN+rVV10 left them after a search in PBEsol, and corrected for its size", "program": "VASP 6.6.1, with our DFT code for the band gap and the permittivities, and pydefect 0.10.1 for the correction"}, "notes": ["Charges from +3 to −5 were calculated, in a supercell of 48 atoms whose images lie 11.4 Å apart. There, at one mean-value k-point, away from Γ, VASP relaxed 49 defect structures with PBEsol, and then, with r²SCAN+rVV10, the best at each charge that the defect held. A relaxation stops, often at its first step in the second functional, once it is predicted to gain under 4 meV more in the first or 8 meV in the second, and that gain is counted. One that runs out of steps may have up to 50 meV left. The size correction (after Kumagai and Oba) uses a static permittivity of 8.3 to 10.5 by axis.", "The remaining notes are on the crystal's structure and ground state.", "The gap in r²SCAN+rVV10 is typically 20 to 30% too narrow, by our tests."], "caution": "Some of these results are doubtful; see the notes after them.", "values": {"host_band_gap_eV": 2.94, "stable_charges": null, "transition_levels": [{"charges": "+3/+1", "above_valence_band_eV": null, "below_conduction_band_eV": null}, {"charges": "+1/-1", "above_valence_band_eV": null, "below_conduction_band_eV": null}, {"charges": "-1/-5", "above_valence_band_eV": null, "below_conduction_band_eV": null}]}, "structure": {"cell": {"a": 5.703, "c": 9.33}, "sites": [["In", "2a", 0, 0, 0], ["As", "2c", 0, 0.5, 0.25], ["S", "8g", 0.2063, 0.2518, 0.3744]], "relaxed_in": "r²SCAN+rVV10", "starting_structure": "a calculated one from the Alexandria database"}, "ground_state": {"method": "r²SCAN+rVV10", "program": "our DFT code", "energy_above_hull_meV_per_atom": 84, "magnetic_order": "none"}, "notes_on_the_results": {"notes": ["VASP then ran HSE06 on eight of the defect's structures and on the perfect cell, with the atoms held. Those are the states that were stable in r²SCAN or might become so, and the hybrid hasn't tested any other charge. The valence-band top is the perfect cell's highest level, moved by r²SCAN's step from its k-point to the true top, and the gap of 2.9 eV is HSE06's by our DFT code.", "As the Fermi level rises through the gap, the defect's charge seems to go from +3 to +1, then −1, then −5. (+3/+1) isn't settled, and came out 0.43 eV above the valence-band top and 2.50 eV below the conduction-band bottom. It takes more than one electron at once (negative U), and there the charge +2 lies 0.80 eV higher. (+1/−1) isn't settled, and came out 1.62 eV above the valence-band top and 1.31 eV below the conduction-band bottom. It takes more than one electron at once (negative U), and there the charge 0 lies 0.24 eV higher. (−1/−5) isn't settled: at a charge of −4, its hole might trap itself in so polar a crystal, and no distortion that would trap it was calculated. Whatever that state's energy, the charges −3 and −5 cross 2.27 eV above the valence-band top and 0.66 eV below the conduction-band bottom. The charge of −1 may not be stable at all, since the state at a charge of −4 may lie lower.", "Counting from the valence-band top, the study from r²SCAN+rVV10's energies, in the same gap, has (+3/+1) at 0.37 eV; (+1/−1) at 1.55 eV; (−1/−5) unsettled at 2.32 eV.", "At a charge of −5, one S atom nearby moves 1.2 Å towards the site, and then has 1 S at 2.05 Å and 1 In at 2.49 Å, while 11 other S atoms move 0.7 to 1.2 Å, and 8 atoms have between them formed 4 S–S bonds of 2.06 Å. At a charge of −1, its 4 nearest S (at first 2.18 Å away) move about 0.35 Å inwards, and 4 atoms have between them formed 2 S–S bonds of 2.08 Å. At a charge of +1, one S atom nearby moves 2.1 Å, into the empty site, and then has 3 S at 2.02 to 2.09 Å. At a charge of +3, one S atom nearby moves 2.8 Å, into the empty site, and then has 2 S at 2.04 Å, while 2 other S atoms move 2.1 to 2.2 Å, and 5 atoms have between them formed 4 S–S bonds of 2.02 to 2.14 Å.", "At a charge of +3, +2, −1, −3 and −5 at least one starting structure didn't settle, or rearranged the whole cell, and is left out. At a charge of −3 or above, the vacancy's holes can bond the anions around it in many ways. So further starting structures brought those anions together, or moved one towards the empty site. The most promising new structures, if any, were also relaxed in r²SCAN+rVV10, and count where it finds them clearly lower. A still lower one isn't ruled out. At a charge of −5 the correction for the cell's size is 2.9 eV. It takes the charge as a point, and hasn't been tested here at so high a charge, so what rests on that state is less sure than usual.", "These further numbers aren't settled. By HSE06's own states, at +3, +2, +1, 0, −1, −2, −3 and −5, (−1/−5) lies 0.48 eV below the conduction-band bottom.", "At a charge of +1 it has in effect become S on As's site beside a vacancy of S. No barrier to that change was calculated, so a plain vacancy may persist, with other levels. Only the nearest neighbours are listed, so longer bonds may be left out.", "HSE06 often makes so wide a gap too narrow, by a few tenths of an eV or, in the widest, by over 2 eV, so levels may lie further from one edge or both than is given, and one just inside the true gap may be missed."], "on_the_method": {"known_error": "This sort of defect wasn't checked systematically, but donors' levels deeper than 0.1 eV were 0.3 eV from measured ones on average, and anion vacancies' 0.5 eV."}}, "run_times": {"this_property": ["Our DFT code, r²SCAN single point, 2 runs (6 atoms): 6 s (4×4×4 k-mesh) and 8 s (245 k-points) on 4 vCPUs.", "Our DFT code, r²SCAN single point with band energies, 2 runs (6 atoms, 4×4×4 k-mesh): 6 s (bands at 18 k-points) and 12 s (bands at 81 k-points) on 4 vCPUs (Intel Xeon 6975P-C).", "Our DFT code, HSE06 single point with band energies (6 atoms, 4×4×4 k-mesh, bands at 2 k-points): 19 s on 16 vCPUs (AMD EPYC).", "Our DFT code, r²SCAN single point with band energies (6 atoms, 5×5×5 k-mesh, bands at 4 k-points): 7 s on 4 vCPUs (AMD EPYC).", "Our DFT code, r²SCAN DFPT Γ-point phonons, permittivity and Born charges with their ground state (6 atoms, 5×5×5 k-mesh, further k-points of its own for the field's response): 26 s on 4 vCPUs (Intel Xeon 6975P-C).", "pydefect, finite-size charge corrections, 61 runs: 2 to 3 s each on 4 vCPUs, summing to 2.8 min.", "Its runs, timed or not, include those on the perfect crystal, and the semilocal search for the defect's structures."]}}